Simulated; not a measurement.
{"formula": "HfCuSiAs", "space_group": "P4/nmm", "property": "electron–phonon coupling and superconductivity", "method": {"name": "Harmonic phonons and their coupling to the electrons by linear response in PBEsol, with spin–orbit coupling, and then the isotropic Eliashberg equations, with an assumed μ* of 0.13, the conventional value (arXiv:cond-mat/9604124), which we take at the phonons' root mean square energy", "program": "dft", "known_error": "In our tests on 11 heavy superconductors it gave 0.4 to 3.4 times the measured transition temperatures, and typically 0.8 times."}, "notes": ["The mesh of phonons stands for a supercell 14 Å wide. The electrons' smearing of 0.4 eV, with which the phonons were calculated, can hide a weak charge-density wave. For the sums over the Fermi surface, the phonons and their coupling were interpolated onto a much denser mesh.", "With an eighth of the points on the mesh for the Fermi surface, λ comes out within 1%. The full mesh's density of states is within 3% of the converged one. The phonons' own mesh wasn't refined. At q = (0, 0, 0.5), q = (0.5, 0, 0.5) and q = (0.5, 0.5, 0.5) in the reciprocal axes of the cell that is given, where a distortion would double the primitive cell, the phonons are merely interpolated, so an instability there could be missed.", "A transition temperature of zero means that none was found down to 0.1 K.", "It's in PBEsol since we don't run r²SCAN's linear response with spin–orbit coupling."], "caution": "Some of these results are doubtful; see the notes after them.", "values": {"electron_phonon_coupling_lambda": 0.19, "lambda_by_the_element_that_moves": {"Hf": 0.05, "Cu": 0.03, "Si": 0.07, "As": 0.04}, "three_lowest_branches_share_of_lambda_percent": 14, "most_strongly_coupled_share_of_the_zone_that_gives_half_of_lambda_percent": 38, "superconducting_temperature_K": 0.0, "superconducting_temperature_at_other_mu_star_K": {"0.10": 0, "0.16": 0}, "superconducting_temperature_anisotropic_K": 0.0, "sommerfeld_coefficient_with_phonon_enhancement_mJ_per_K2_per_mol_of_formula_units": 1.8, "states_of_both_spins_at_fermi_level_per_eV_per_atom": 0.16, "plasma_energy_eV": 3.4, "root_mean_square_fermi_speed_1e6_m_per_s": 0.64, "coupling_weighted_logarithmic_mean_phonon_energy_meV": 22, "coupling_weighted_root_mean_square_phonon_energy_meV": 28, "lambda_times_mean_square_phonon_energy_meV2": 140, "phonon_energy_below_which_half_of_lambda_lies_meV": 26, "highest_phonon_energy_meV": 44}, "structure": {"origin_choice": 2, "cell": {"a": 3.622, "c": 9.675}, "sites": [["Hf", "2c", 0.25, 0.25, 0.2813], ["Cu", "2a", 0.75, 0.25, 0], ["Si", "2b", 0.75, 0.25, 0.5], ["As", "2c", 0.25, 0.25, 0.8211]], "relaxed_in": "r²SCAN", "starting_structure": "a calculated one from the Materials Project"}, "ground_state": {"method": "r²SCAN", "program": "dft", "energy_above_hull_meV_per_atom": 12, "magnetic_order": "none"}, "notes_on_the_results": {"notes": ["The values aren't for the structure given, but for the one to which it relaxes again in PBEsol without spin–orbit coupling, where its volume is 2.5% smaller."]}, "run_times": {"this_property": ["PBEsol single point, 2 runs (8 atoms): 6 s (100 k-points) and 10 s (726 k-points) on 4 vCPUs (Intel Xeon 6975P-C).", "PBEsol relaxation, 2 runs (8 atoms): 14 s (128 k-points, 6 steps) and 17 s (300 k-points, 5 steps) on 4 vCPUs.", "PBEsol+SOC DFPT electron–phonon coupling with its ground state, Boltzmann resistivity and Eliashberg equations (8 atoms, 128 k-points, 16-point q-mesh, 3,456-point fine k- and q-mesh): 2.2 h on 60 vCPUs (Intel Xeon).", "Together these used 130 vCPU-hours."]}}